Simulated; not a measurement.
{"formula": "Ca2Ru3CuGe4", "space_group": "P-4m2", "property": "magnetic moments under pressure", "method": {"name": "r²SCAN, from cells of slightly less and more volume with the shape and atoms relaxed, at 0 K", "program": "dft", "known_error": "In our tests of r²SCAN on three strongly magnetic metals, the net moment's fall with pressure was within 12% of the measured one in two of them, but three times too small in YFe₂, and in 29 crystals whose d ln m/d ln V was 1 or more, another meta-GGA found no magnetic order in half, and typically differed by a factor of two in the rest."}, "caution": "The crystal's structure or ground state is in some doubt; see the notes after the results.", "structure": {"cell": {"a": 4.159, "c": 10.34}, "sites": [["Ca", "2g", 0, 0.5, 0.2442], ["Ru", "1a", 0, 0, 0], ["Ru", "1b", 0.5, 0.5, 0], ["Ru", "1c", 0.5, 0.5, 0.5], ["Cu", "1d", 0, 0, 0.5], ["Ge", "2g", 0, 0.5, 0.6241], ["Ge", "2g", 0, 0.5, 0.8804]], "relaxed_in": "r²SCAN", "starting_structure": "a calculated one, made by putting other elements into a structure from the Materials Project or the Crystallography Open Database and relaxing it with the learned potential PET-OMat"}, "values": {"log_moment_slope_with_log_volume": null, "hydrostatic_bulk_modulus_GPa": 101}, "ground_state": {"method": "r²SCAN", "program": "dft", "energy_above_hull_meV_per_atom": 40, "magnetic_order": "antiferromagnetic", "kind_of_order_is_decided_in_this_method": false}, "notes_on_the_results": {"notes": ["With 2% less and more volume (steps of 0.02 in ln V), and the shape and atoms relaxed, in the same magnetic order, the pressure changes by +2.13 and −1.90 GPa, which is a bulk modulus of 101 GPa. Each 1% of volume changes a by 0.36% and c by 0.29%.", "The moments are too weak for a slope, at 0.036 μB per atom. From the squeezed cell to the stretched one, the integral of the spin density's size is 0.027, 0.036 and 0.043 μB per atom.", "The remaining notes are on the crystal's structure and ground state.", "The magnetic order is undecided, since the lowest states are too close to rank with confidence. Only some starts reach its moments, and DFT often gives such a metal moments that the real one lacks, so this one's may not be real."]}, "run_times": {"this_property": ["r²SCAN relaxation in a fixed cell, 7 runs (20 atoms, 243 k-points, spin-polarised): from 62 s (2 steps) to 3.0 min (3 steps) on 16 vCPUs (Intel Xeon), summing to 12 min."]}}